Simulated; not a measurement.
{"formula": "Ta4Cr3", "space_group": "P6/mmm", "property": "magnetic moments under pressure", "method": {"name": "r²SCAN, from cells of slightly less and more volume with the shape and atoms relaxed, at 0 K", "program": "dft", "known_error": "In our tests of r²SCAN on three strongly magnetic metals, the net moment's fall with pressure was within 12% of the measured one in two of them, but three times too small in YFe₂, and in 29 crystals whose d ln m/d ln V was 1 or more, another meta-GGA found no magnetic order in half, and typically differed by a factor of two in the rest."}, "notes": ["The values leave out spin–orbit coupling.", "The remaining notes are on the crystal's structure and ground state.", "r²SCAN puts the magnetic metals Cr, Fe and Co too low in energy beside many of their compounds, so one that has been made can seem unstable, most of all where that element is among its competing phases.", "r²SCAN can give a metal moments that are too large, or that the real one lacks, and can choose the wrong order."], "caution": "Some of these results are doubtful; see the notes after them.", "values": {"log_moment_slope_with_log_volume": 17.1, "hydrostatic_bulk_modulus_GPa": 179}, "structure": {"cell": {"a": 4.893, "c": 5.215}, "sites": [["Ta", "2c", "1/3", "2/3", 0], ["Ta", "2e", 0, 0, 0.2477], ["Cr", "3g", 0.5, 0, 0.5]], "relaxed_in": "r²SCAN", "starting_structure": "a calculated one from the Alexandria database"}, "ground_state": {"method": "r²SCAN", "program": "dft", "energy_above_hull_meV_per_atom": 71, "magnetic_order": "ferrimagnetic", "kind_of_order_is_decided_in_this_method": false}, "notes_on_the_results": {"notes": ["With 2% less and more volume (steps of 0.02 in ln V), and the shape and atoms relaxed, in the same magnetic order, the pressure changes by +3.70 and −3.44 GPa, which is a bulk modulus of 179 GPa. Each 1% of volume changes a by 0.40% and c by 0.20%.", "The integral of the spin density's size, which is 0.46 μB per atom, changes by −39.68% when squeezed and by +28.73% when stretched, so d ln m/d ln V is 17.10. The net moment changes by −0.154 and +0.085 μB per formula unit.", "Its elastic constants didn't settle whether the structure is mechanically stable, and these results are for it with its symmetry kept."]}, "run_times": {"this_property": ["r²SCAN relaxation in a fixed cell, 10 runs (7 atoms, 800 k-points, spin-polarised): from 19 s (2 steps) to 37 s (3 steps) on 16 vCPUs (AMD EPYC), summing to 4.4 min."]}}